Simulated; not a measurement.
{"formula": "CuGa5Te8", "space_group": "P-42m", "property": "electric field gradients and quadrupole couplings", "method": {"name": "r²SCAN+rVV10", "program": "dft", "known_error": "In our tests on 74 crystals, 83 quadrupole couplings of various elements lay typically 10% from the measured ones, and within 25% four times in five, though small ones can be far off."}, "notes": ["The gradients are for atoms at rest. Vzz is the tensor's principal value of largest size. A coupling is the size of eQVzz/h, for the isotope's tabulated quadrupole moment Q (Stone, IAEA, INDC(NDS)-0833, 2021). A site's number counts its element's sites in the structure's order.", "Spin–orbit coupling is left out, which can move the gradients at and beside Te. In our tests it moved some heavy elements' by next to nothing, and Bi's in Bi₂Se₃ by over half.", "The remaining notes are on the crystal's structure and ground state.", "r²SCAN+rVV10 puts Cu's and Ag's filled d levels too high, so such a compound's gap is typically 0.6 to 1.1 eV too narrow, and can close.", "With spin–orbit coupling a gap in r²SCAN+rVV10 is usually too narrow, so it needn't be nearer the real one than the gap without."], "caution": "The crystal's structure or ground state is in some doubt; see the notes after the results.", "structure": {"cell": {"a": 5.9, "c": 11.951}, "sites": [["Cu", "1a", 0, 0, 0], ["Ga", "1b", 0.5, 0.5, 0.5], ["Ga", "4m", 0, 0.5, 0.2437], ["Te", "4n", 0.2311, 0.2311, 0.3838], ["Te", "4n", 0.261, 0.261, 0.8867]], "relaxed_in": "r²SCAN+rVV10", "starting_structure": "a calculated one from the Materials Project"}, "values": {"sites": {"Cu": {"Vzz_1e21_V_per_m2": -1.22, "asymmetry": 0.0, "Vzz_axis": "along c", "isotope": "63Cu", "quadrupole_coupling_size_MHz": 6.47, "highest_NQR_line_MHz": 3.24}, "Ga1": {"Vzz_1e21_V_per_m2": 0.145, "asymmetry": 0.0, "isotope": "69Ga", "quadrupole_coupling_size_MHz": 0.6, "highest_NQR_line_MHz": 0.3}, "Ga2": {"Vzz_1e21_V_per_m2": -3.52, "asymmetry": 0.8, "isotope": "69Ga", "quadrupole_coupling_size_MHz": 14.6, "highest_NQR_line_MHz": 8.02}, "Te1": {"Vzz_1e21_V_per_m2": -27.2, "asymmetry": 0.33}, "Te2": {"Vzz_1e21_V_per_m2": -43.3, "asymmetry": 0.46}}}, "ground_state": {"method": "r²SCAN+rVV10", "program": "dft", "energy_above_hull_meV_per_atom": 7, "magnetic_order": "none"}, "notes_on_the_results": {"notes": ["By Löwdin's projections, Cu's d orbitals hold 9.82 electrons, and dxy + dx²−y² − (dxz + dyz)/2 − dz² is −0.03, with z along the axis of Vzz. These counts move charge from anions to cations, so they compare only between sites with like neighbours, and to about 0.03 electron. A positive imbalance makes Vzz more positive, but uneven p orbitals, which aren't counted, often outweigh it.", "The remaining notes are on the crystal's structure and ground state.", "The crystal lies 7 meV per atom above another structure of this formula, one built by analogy with a form of CuIn₅Te₈, in space group C2."]}, "run_times": {"this_property": ["r²SCAN+rVV10 single point with electric field gradients (14 atoms, 100 k-points): 51 s on 4 vCPUs (AMD EPYC).", "r²SCAN+rVV10 single point (14 atoms, 100 k-points): 49 s on 4 vCPUs (AMD EPYC).", "Together these used 6.7 vCPU-minutes."]}}